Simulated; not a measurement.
{"formula": "Sr4BiI5", "space_group": "C2/m", "property": "point defect", "of": {"defect": "interstitial Sr"}, "method": {"name": "DD-RSH-CAM supercell at one k-point, with the atoms held where r²SCAN+rVV10 left them after a search in PBEsol, and corrected for its size", "program": "VASP 6.6.1, with our DFT code for the band gap and the permittivities, and pydefect 0.10.1 for the correction"}, "notes": ["Charges from +2 to −4 were calculated, in a supercell of 50 atoms whose images lie 12.5 Å apart. There, at one mean-value k-point, away from Γ, VASP relaxed 18 defect structures with PBEsol, and then, with r²SCAN+rVV10, the best at each charge that the defect held. A relaxation stops, often at its first step in the second functional, once it is predicted to gain under 4 meV more in the first or 8 meV in the second, and that gain is counted. One that runs out of steps may have up to 50 meV left. The size correction (after Kumagai and Oba) uses a static permittivity of 6.2 to 8.0 by axis.", "Only its likeliest places were calculated, so a lower one may have been missed. Only the nearest neighbours are listed, so longer bonds may be left out.", "The remaining notes are on the crystal's structure and ground state.", "Without spin–orbit coupling, the gap in r²SCAN+rVV10 of a compound of Pb, Bi or Po can be far wider than the real one, as it is in PbTe and Bi₂Te₃.", "With spin–orbit coupling a gap in r²SCAN+rVV10 is usually too narrow, so it needn't be nearer the real one than the gap without."], "caution": "Some of these results are doubtful; see the notes after them.", "structure": {"cell": {"a": 20.584, "b": 4.78, "c": 9.294, "beta": 106.03}, "sites": [["Sr", "4i", 0.1651, 0, 0.1063], ["Sr", "4i", 0.4955, 0, 0.7559], ["Bi", "2a", 0, 0, 0], ["I", "2c", 0, 0, 0.5], ["I", "4i", 0.3322, 0, 0.1509], ["I", "4i", 0.3278, 0, 0.6485]], "relaxed_in": "r²SCAN+rVV10", "starting_structure": "a calculated one from the Open Quantum Materials Database"}, "values": {"host_band_gap_eV": 2.7, "stable_charges": [2, 1, 0], "further_charges_may_be_stable": true, "transition_levels": [{"charges": "+2/+1", "above_valence_band_eV": 1.83, "below_conduction_band_eV": 0.88}, {"charges": "+1/0", "above_valence_band_eV": null, "below_conduction_band_eV": null}]}, "ground_state": {"method": "r²SCAN+rVV10", "program": "our DFT code", "energy_above_hull_meV_per_atom": 7, "magnetic_order": "none"}, "repeats": [{"of": "the study of a defect in DD-RSH-CAM", "report": ["Where the record gives no value, any figure that this repeat has for it isn't a value either.", "Our DFT code repeated one DD-RSH-CAM run for each charge that counts, on the structure that was picked from VASP's runs, with its own PAW files. Counting from the valence-band top, it has (+2/+1) at 1.83 eV (1.83 eV); (+1/0) not settled (not settled). VASP's values are in brackets. The gap, the step from the supercell's k-point to the true valence-band top and the permittivity weren't repeated. Our DFT code's orbitals weren't examined, so VASP's runs decide which states count."], "run_times": {"this_calculation": ["Our DFT code, DD-RSH-CAM single point, 3 runs (1 k-point): from 16 min (50 atoms) to 52 min (51 atoms, spin-polarised, charged cell) on 16 vCPUs (Intel Xeon), summing to 86 min.", "pydefect, finite-size charge corrections, 2 runs: 2 to 3 s each on 4 vCPUs (Intel Xeon).", "Our DFT code, r²SCAN+rVV10 single point with band energies (10 atoms, 48 k-points, bands at 26 k-points): 10 s on 16 vCPUs (Intel Xeon).", "Together these used 23 vCPU-hours."]}}], "notes_on_the_results": {"notes": ["VASP then ran DD-RSH-CAM on three of the defect's structures and on the perfect cell, with the atoms held. Those are the states that were stable in r²SCAN or might become so, and the hybrid hasn't tested any other charge. The valence-band top is the perfect cell's highest level, moved by r²SCAN's step from its k-point to the true top, and the gap of 2.7 eV is DD-RSH-CAM's by our DFT code. These values leave out spin–orbit coupling, which narrows the ground state's gap by 0.28 eV. DD-RSH-CAM's share of exact exchange falls from 100% at short range to 24% at long range, which is the inverse of the crystal's electronic permittivity, and is half way between at 0.4 Å.", "As the Fermi level rises through the gap, the defect's charge goes from +2 to +1, then 0. (+2/+1) lies 1.83 eV above the valence-band top and 0.88 eV below the conduction-band bottom. (+1/0) isn't settled: at a charge of 0, a further electron may well be held like the one before it, but this method can't show by how much. It isn't known whether the defect can turn negative.", "Counting from the valence-band top, the study from r²SCAN+rVV10's energies, in HSE06's gap of 2.0 eV, has (+2/+1) at 1.17 eV; (+1/0) not settled. That puts (+2/+1) 0.81 eV below HSE06's conduction-band bottom. That study's energy at a charge of +1 isn't plain r²SCAN's, whose self-interaction tends to spread a carrier. The trapped electron's energy is taken from its orbital, as calculated in the same structure without that carrier. Not all of that study's levels are settled.", "At a charge of +2, it has 6 I at 3.24 to 3.34 Å. At a charge of +1, with one unpaired electron and 59% of the atoms' spin on three Sr, it has 6 I at 3.23 to 3.36 Å.", "With self-interaction taken out, the study in r²SCAN traps an electron 0.81 eV from the conduction-band bottom, at a charge of +1. Methods can differ by half an eV or more on such a carrier, even on one structure."], "on_the_method": {"known_error": "This sort of defect wasn't checked systematically, but donors' levels deeper than 0.1 eV were 0.4 eV from measured ones on average, and anion vacancies' 0.2 eV."}}, "run_times": {"this_property": ["Our DFT code, r²SCAN DFPT permittivity and Born charges with their ground state (10 atoms, 36 k-points, further k-points of its own for the field's response): 2.6 min on 16 vCPUs (Intel Xeon).", "Our DFT code, RPA@r²SCAN dielectric matrix at one q-point with its ground state (10 atoms, 3 k-points, 1,833 empty bands, 150 eV screening cutoff): 2.0 min on 16 vCPUs (Intel Xeon).", "Our DFT code, DD-RSH-CAM single point (10 atoms, 30 k-points): 3.1 min on 16 vCPUs (Intel Xeon).", "Our DFT code, DD-RSH-CAM's screened stand-in single point with band energies (10 atoms, 30 k-points, bands at 1 k-point): 4.3 min on 16 vCPUs (Intel Xeon).", "Our DFT code, r²SCAN single point, 2 runs (10 atoms): 7 s (24 k-points) and 32 s (96 k-points) on 4 vCPUs.", "Our DFT code, r²SCAN single point with band energies (10 atoms, 24 k-points, bands at 74 k-points): 14 s on 16 vCPUs (Intel Xeon).", "Our DFT code, r²SCAN single point with band energies, 2 runs (10 atoms): 13 s (48 k-points, bands at 4 k-points) and 30 s (24 k-points, bands at 37 k-points) on 4 vCPUs (Intel Xeon).", "Our DFT code, HSE06 single point with band energies (10 atoms, 30 k-points, bands at 2 k-points): 2.5 min on 16 vCPUs (Intel Xeon).", "Our DFT code, r²SCAN DFPT Γ-point phonons, permittivity and Born charges with their ground state (10 atoms, 36 k-points, further k-points of its own for the field's response): 2.2 min on 16 vCPUs (Intel Xeon).", "pydefect, finite-size charge corrections, 33 runs: 2 to 6 s each on 4 vCPUs, summing to 84 s.", "Its runs, timed or not, include those on the perfect crystal, and the semilocal search for the defect's structures."]}}